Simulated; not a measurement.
{"formula": "YAlSe3", "space_group": "Cm", "property": "effective masses", "method": {"name": "r²SCAN+rVV10 without spin–orbit coupling or phonons, as the bare bands' conductivity masses, averaged over each edge's carriers at 300 K", "program": "The DFT code and BoltzTraP2 26.3.1", "known_error": "In our tests against HSE06 with spin–orbit coupling, r²SCAN's mean masses were 8% off for the electrons of 12 semiconductors and 13% off for the holes of nine, which were mostly too light."}, "notes": ["A carrier's mass is the harmonic mean over directions.", "The distance to the next band is the least at one k-point, among the states within 0.1 eV of the edge.", "Coordinates of k are in the reciprocal axes of the conventional cell.", "The remaining notes are on the crystal's structure and ground state.", "The gap in r²SCAN+rVV10 is typically 20 to 30% too narrow, by our tests."], "caution": "The crystal's structure or ground state is in some doubt; see the notes after the results.", "structure": {"cell": {"a": 16.133, "b": 3.955, "c": 10.723, "beta": 126.13}, "sites": [["Y", "2a", 0, 0, 0], ["Y", "2a", 0.1904, 0, 0.4383], ["Al", "2a", 0.4638, 0, 0.346], ["Al", "2a", 0.4993, 0, 0.7284], ["Se", "2a", 0.1044, 0, 0.8538], ["Se", "2a", 0.3706, 0, 0.7832], ["Se", "2a", 0.3753, 0, 0.4601], ["Se", "2a", 0.6371, 0, 0.2042], ["Se", "2a", 0.6367, 0, 0.5634], ["Se", "2a", 0.9219, 0, 0.1875]], "relaxed_in": "r²SCAN+rVV10", "starting_structure": "a calculated one from the Alexandria database"}, "values": {"electron_mass_mₑ": 0.57, "electron_masses_by_direction_mₑ": {"along b": 0.3, "at 6° from the normal to the ab plane": 0.59, "at 6° from a": 4.3}, "electron_density_of_states_mass_mₑ": 0.82, "effective_density_of_conduction_states_at_300_K_per_cm3": 1.9e+19, "conduction_bottom_at": "zone-boundary point k = (1, 0, 0)", "distance_to_the_next_conduction_band_eV": 0.91, "hole_mass_mₑ": 1.2, "hole_masses_by_direction_mₑ": {"along b": 0.5, "at 14° from a": 3.0, "at 14° from the normal to the ab plane": 6.9}, "hole_density_of_states_mass_mₑ": 1.8, "effective_density_of_valence_states_at_300_K_per_cm3": 6e+19, "valence_top_at": "zone-boundary point k = (0, 0, 0.5)", "distance_to_the_next_valence_band_eV": 0.04}, "ground_state": {"method": "r²SCAN+rVV10", "program": "dft", "energy_above_hull_meV_per_atom": 52, "magnetic_order": "none"}, "notes_on_the_results": {"notes": ["The remaining notes are on the crystal's structure and ground state.", "Another structure of this formula, one from Alexandria in space group Pm, lies 27 meV per atom below the crystal."]}, "run_times": {"this_property": ["r²SCAN+rVV10 single point with band energies, 6 runs (10 atoms, 40 k-points): from 13 s (bands at 152 k-points) to 30 s (bands at 256 k-points) on 16 vCPUs (Intel Xeon), summing to 1.9 min.", "BoltzTraP2, band interpolation and Boltzmann transport (10 atoms, 4 bands, 485 irreducible k-points): 22 s on 4 vCPUs (AMD EPYC).", "Together these used 31 vCPU-minutes."]}}